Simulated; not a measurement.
{"formula": "CsSc(SeO3)2", "space_group": "Pnma", "property": "relaxed structure and ground state", "method": {"name": "revPBE", "program": "dft", "in_general": "The crystal is relaxed with density functional theory in a plane-wave PAW code, using revPBE, a GGA functional, with spin. DFT starts from a learned potential's guess (PET-MAD or PET-OMat) where that lies near the starting structure, and from the starting structure too where the guess goes far. A few collinear magnetic orders are tried wherever a moment survives, and the relaxation keeps the starting symmetry unless such an order lowers it. All this is at 0 K, for perfectly ordered crystals, without zero-point energy, spin–orbit coupling, a Hubbard U or long-range dispersion forces."}, "structure": {"cell": {"a": 18.473, "b": 5.725, "c": 7.444}, "sites": [["Cs", "4c", 0.0954, 0.25, 0.1179], ["Sc", "4c", 0.3685, 0.25, 0.1074], ["Se", "4c", 0.0355, 0.25, 0.6], ["Se", "4c", 0.2446, 0.25, 0.5144], ["O", "4c", 0.3009, 0.25, 0.3301], ["O", "4c", 0.4423, 0.25, 0.8738], ["O", "8d", 0.0612, 0.0133, 0.731], ["O", "8d", 0.1887, 0.0166, 0.4681]], "relaxed_in": "revPBE", "starting_structure": "a measured one from the Crystallography Open Database", "before_relaxation": {"space_group": "Pnma", "cell": {"a": 17.48, "b": 5.604, "c": 6.992}, "sites": [["Cs", "4c", 0.1062, 0.25, 0.1306], ["Sc", "4c", 0.3698, 0.25, 0.1471], ["Se", "4c", 0.0311, 0.25, 0.6101], ["Se", "4c", 0.2518, 0.25, 0.5848], ["O", "4c", 0.3151, 0.25, 0.407], ["O", "4c", 0.4344, 0.25, 0.8851], ["O", "8d", 0.0524, 0.0128, 0.7529], ["O", "8d", 0.1965, 0.0184, 0.5241]]}}, "values": {"volume_Å3_per_atom": 19.68, "density_g_per_cm3": 3.64, "formation_energy_eV_per_atom": -1.618, "band_gap_eV": 4.14, "least_direct_gap_eV": 4.14, "magnetic_order": "none"}, "measured": ["Measured at 298 K: a = 17.480 Å, b = 5.604 Å and c = 6.992 Å (Song and Ok, Inorganic Chemistry, 2015; COD 4342921). The relaxed volume is 14.9% larger. In the measured cell, the relaxed fractional coordinates put the farthest atom 0.59 Å from its measured place."], "notes_on_the_results": {"notes": ["Relaxed CsSc(SeO₃)₂: space group Pnma, 40 atoms in the primitive cell, 19.68 Å³ per atom, 3.64 g/cm³", "Neighbours: Cs has 8 O at 3.25 to 3.51 Å and 1 Se at 3.76 Å [2 more Se at 4.01 to 4.04 Å]. Sc has 6 O at 2.08 to 2.21 Å [ScO₆ octahedron, angles 86 to 95°]. Se1 has 3 O (1 at 1.73 and 2 at 1.74 Å) and 1 Cs at 3.76 Å. Se2 has 3 O at 1.72 Å [SeO₃ trigonal pyramid]. O1 has 1 Se at 1.72 Å and 1 Sc at 2.08 Å (Se–O–Sc 180°). O2 and O3 have 1 Se at 1.73 to 1.74 Å, 1 Sc at 2.19 to 2.21 Å (Se–O–Sc 118 to 122°) and 2 Cs at 3.25 to 3.51 Å. O4 has 1 Se at 1.72 Å, 1 Sc at 2.13 Å (Se–O–Sc 139°) and 1 Cs at 3.40 Å.", "DFT ends in this structure from a learned potential's guess, which lay near the starting structure.", "Formation energy: −1.618 eV per atom, from bcc Cs (space group Im-3m), hcp Sc (space group P6_3/mmc, ferromagnetic in revPBE, unlike the real metal), trigonal Se (space group P3_121) and O₂ molecules.", "Magnetism: no moments survive from a start with parallel spins.", "Band gap (revPBE): 4.14 eV, direct, at Γ. The conduction bands are as low at a point near k = (0, 0, 0.2), to within 0.01 eV. Here k is in the reciprocal axes of the conventional cell."]}, "run_times": {"this_calculation": ["The learned potential PET-MAD, first guess at the structure, which DFT may not use (40 atoms): 14 s on 4 vCPUs (AMD EPYC).", "revPBE single point (40 atoms, 16 k-points, spin-polarised): 66 s on 4 vCPUs (Intel Xeon).", "revPBE single point (40 atoms, 60 k-points): 11 s on 16 vCPUs (AMD EPYC).", "revPBE relaxation, 2 runs (40 atoms): 7 s (12 k-points, 2 steps) and 23 s (16 k-points, 9 steps) on 16 vCPUs (AMD EPYC).", "revPBE single point with band energies, 3 runs (40 atoms, 12 k-points): from 11 s (bands at 17 k-points) to 19 s (bands at 32 k-points) on 16 vCPUs (AMD EPYC), summing to 43 s.", "Together these used 28 vCPU-minutes."]}}